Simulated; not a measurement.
{"formula": "Ni4Cu2Al", "space_group": "P2_1/m", "property": "relaxed structure and formation energy", "method": {"name": "r²SCAN", "program": "dft", "known_error": "On magnetic metals in our tests, it missed measured formation enthalpies by 0.08 eV per atom and volumes by 2% on average. Its competing phases and elements may have used any of our builds. Put on one zero, their energies agreed within 0.13 meV per atom in nine of ten, but about one magnetic run in fifty ended in another state."}, "notes": ["A learned potential took the relaxation's first steps, and DFT finished it. No distortion of lower symmetry was looked for, except any that an order of spins or orbitals brings, so the crystal may be unstable against one.", "The hull is built from a list of measured and predicted phases of these elements, in the same method. Most of those were relaxed by a learned potential and then loosely by DFT, which in a few left the potential's cell as it was.", "In our tests the cohesive energies of 22 transition metals missed by 0.4 eV per atom on average, and a compound carries its elements' errors in proportion.", "The states at the Fermi level are averaged over about 0.1 eV.", "A label such as Ni1 counts that element's sites, in the structure's order.", "The formation energy is relative to ferromagnetic fcc Ni, fcc Cu and fcc Al.", "Our list of phases has no other structure of this formula, so none was compared."], "caution": "Some of these results are doubtful; see the notes after them.", "structure": {"cell": {"a": 5.488, "b": 3.565, "c": 7.947, "beta": 96.59}, "sites": [["Ni", "2e", 0.0033, 0.25, 0.2537], ["Ni", "2e", 0.2769, 0.25, 0.6775], ["Ni", "2e", 0.5752, 0.25, 0.1103], ["Ni", "2e", 0.8627, 0.25, 0.5348], ["Cu", "2e", 0.1441, 0.25, 0.9608], ["Cu", "2e", 0.4327, 0.25, 0.3972], ["Al", "2e", 0.705, 0.25, 0.8188]], "relaxed_in": "r²SCAN", "before_relaxation": {"source": "a calculated one from the Alexandria database", "space_group": "P2_1/m", "cell": {"a": 5.535, "b": 3.621, "c": 8.026, "beta": 96.46}, "sites": [["Ni", "2e", 0.0051, 0.25, 0.2526], ["Ni", "2e", 0.2774, 0.25, 0.678], ["Ni", "2e", 0.5752, 0.25, 0.11], ["Ni", "2e", 0.8617, 0.25, 0.5346], ["Cu", "2e", 0.1439, 0.25, 0.9608], ["Cu", "2e", 0.4327, 0.25, 0.3969], ["Al", "2e", 0.7047, 0.25, 0.8181]]}}, "values": {"formation_energy_eV_per_atom": -0.168, "energy_above_hull_meV_per_atom": 75, "cohesive_energy_eV_per_atom": 4.45, "band_gap_eV": 0.0, "states_at_fermi_level_per_eV_per_atom": 0.73, "unenhanced_sommerfeld_coefficient_mJ_per_K2_per_mol_of_atoms": 1.73, "density_g_per_cm3": 8.36, "volume_Å3_per_atom": 11.03, "magnetic_order": "antiferromagnetic", "kind_of_order_is_decided_in_this_method": false, "net_moment_μB_per_formula_unit": 0.0, "dimensions_of_bonding": 3, "is_polar": false, "nearest_neighbours_Å": {"Ni–Ni": 2.42, "Ni–Cu": 2.44, "Ni–Al": 2.46, "Cu–Cu": 2.47}, "neighbours": {"Ni1": "6 Ni at 2.45 to 2.50 Å, 4 Cu (1 at 2.50 and 3 at 2.53 Å) and 2 Al at 2.51 Å [cuboctahedron]", "Ni2": "7 Ni at 2.42 to 2.52 Å, 4 Cu (1 at 2.44, 1 at 2.48 and 2 at 2.51 Å) and 1 Al at 2.49 Å [cuboctahedron]", "Ni3": "3 Al (2 at 2.46 and 1 at 2.50 Å), 4 Cu (2 at 2.46, 1 at 2.49 and 1 at 2.52 Å) and 5 Ni (1 at 2.49, 2 at 2.52 and 2 at 2.57 Å) [cuboctahedron]", "Ni4": "8 Ni at 2.42 to 2.51 Å, 3 Cu (1 at 2.48 and 2 at 2.51 Å) and 1 Al at 2.51 Å [cuboctahedron]", "Cu1": "7 Ni at 2.44 to 2.53 Å, 2 Cu at 2.51 Å and 3 Al (1 at 2.54 and 2 at 2.57 Å) [cuboctahedron]", "Cu2": "2 Cu at 2.47 Å, 8 Ni at 2.48 to 2.51 Å and 2 Al at 2.53 Å [cuboctahedron]", "Al": "7 Ni at 2.46 to 2.51 Å and 5 Cu (2 at 2.53, 1 at 2.54 and 2 at 2.57 Å) [cuboctahedron]"}, "shortest_distances_of_other_pairs_Å": {"Al–Al": 3.56}, "lowest_mixture_of_other_formulas": [{"formula": "Ni3Al", "space_group": "Pm-3m", "share_of_atoms": 0.571, "formation_energy_eV_per_atom": -0.424, "structure_is_from": "the Materials Project"}, {"formula": "Cu", "share_of_atoms": 0.286}, {"formula": "Ni", "share_of_atoms": 0.143}], "energy_above_that_mixture_meV_per_atom": 75}, "notes_on_the_results": {"notes": ["The magnetic order is undecided, since the lowest states are too close to rank with confidence. DFT often gives a metal weak moments that the real one lacks, so this one's may not be real."]}, "run_times": {"relaxation_and_ground_state": ["The learned potential PET-OMat, first guess at the structure, which DFT may not use (14 atoms): 8 s on 4 vCPUs (AMD EPYC).", "r²SCAN single point, 2 runs (14 atoms): 20 s (200 k-points, light settings) and 45 s (60 k-points, spin-polarised) on 4 vCPUs (Intel Xeon).", "r²SCAN single point, 34 runs: from 16 s (14 atoms, 200 k-points, spin-polarised, light settings) to 1.9 min (28 atoms, 120 k-points, spin-polarised, light settings) on 16 vCPUs (Intel Xeon), summing to 25 min.", "r²SCAN relaxation, 3 runs: from 37 s (14 atoms, 560 k-points, 5 steps) to 3.1 min (28 atoms, 280 k-points, spin-polarised, 5 steps) on 16 vCPUs, summing to 4.4 min.", "r²SCAN single point, 14 runs (spin-polarised, light settings): from 2.4 min (28 atoms, 112 k-points) to 19 min (28 atoms, 120 k-points) on 16 vCPUs, summing to 1.7 h.", "r²SCAN single point with band energies, 2 runs (28 atoms, 280 k-points, bands at 108 k-points, spin-polarised): 2.0 to 3.4 min each on 16 vCPUs (Intel Xeon).", "Together these used 36 vCPU-hours."]}}